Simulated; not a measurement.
{"formula": "MgCdTe2", "space_group": "Amm2", "property": "phonon spectrum", "method": {"name": "harmonic phonons by finite displacements in r²SCAN+rVV10", "program": "The DFT code for the forces and phonopy 4.13 for the dynamical matrices, with our own scripts for the force constants, their interpolation and the sums", "known_error": "In our tests of r²SCAN on insulators without moments, the highest optical frequency at Γ, without any longitudinal shift, was typically 1.3% from the measured one (91 crystals) and the entropy at 298 K 1.2% (62), with nine in ten within about 6 and 4%, but one soft polar mode was 30% too low. Those tests had phonopy's usual interpolation, and not this one, which hasn't been tested against measurement. It's least sure for the softest sound waves, which it can make too stiff or too soft, and so for the displacements, above all in layers, chains or molecules."}, "notes": ["The force constants are from frozen waves at 6 distinct wavevectors, on a superlattice that is at least 9 Å across.", "The LO–TO splitting is from Born charges and ε∞ found by perturbation theory with r²SCAN.", "The optical frequencies at Γ are without the shift of the longitudinal modes.", "On a superlattice under 10 Å across the displacements may be off by 5% or more, since it has few of the long waves on which they rest.", "The sums over the modes are given whether or not the crystal survives to each temperature, and leave out anharmonicity and thermal expansion.", "An instability between the calculated wavevectors could be missed, as could a weak one to a uniform strain.", "The Debye temperature is that of a Debye spectrum with the same mean frequency, and can lie far from the usual one, which rests on the sound waves.", "Wavevectors q are in the reciprocal axes of the conventional cell.", "The values leave out spin–orbit coupling.", "The remaining notes are on the crystal's structure and ground state.", "The gap in r²SCAN+rVV10 is typically 20 to 30% too narrow, by our tests.", "With spin–orbit coupling a gap in r²SCAN+rVV10 is usually too narrow, so it needn't be nearer the real one than the gap without."], "caution": "The crystal's structure or ground state is in some doubt; see the notes after the results.", "structure": {"cell": {"a": 4.646, "b": 9.172, "c": 12.755}, "sites": [["Mg", "2a", 0, 0, 0], ["Mg", "2a", 0, 0, 0.2619], ["Cd", "4e", 0.5, 0.246, 0.5106], ["Te", "2b", 0.5, 0, 0.3804], ["Te", "2b", 0.5, 0, 0.8739], ["Te", "4d", 0, 0.2512, 0.1382]], "relaxed_in": "r²SCAN+rVV10", "starting_structure": "a calculated one from the Alexandria database"}, "values": {"has_imaginary_modes": false, "highest_frequency_cm-1": 283, "optical_frequencies_at_gamma_cm-1": [23, 37, 40, 54, 56, 65, 103, 110, 117, 122, 128, 141, 141, 146, 148, 210, 229, 239, 256, 259, 272], "highest_longitudinal_frequency_at_gamma_cm-1": 278, "frequencies_at_zone_boundary_cm-1": {"q = (0, 1/2, 1/2)": [14, 19, 29, 36, 42, 44, 57, 65, 67, 98, 106, 116, 120, 126, 140, 141, 146, 158, 210, 230, 239, 255, 262, 276], "q = (0, 0, 1)": [21, 25, 38, 42, 45, 45, 51, 65, 70, 99, 107, 110, 120, 120, 140, 140, 151, 154, 208, 237, 239, 253, 254, 283], "q = (1/2, 0, 1)": [27, 30, 35, 38, 39, 61, 63, 77, 98, 107, 113, 120, 124, 132, 134, 142, 145, 149, 206, 213, 258, 260, 269, 274], "q = (1/2, 1/2, 1/2)": [31, 38, 38, 50, 53, 60, 63, 82, 95, 107, 108, 116, 124, 128, 135, 141, 146, 152, 205, 214, 253, 258, 263, 268], "q = (1/2, 0, 0)": [36, 42, 45, 45, 51, 64, 66, 88, 93, 108, 113, 113, 123, 123, 128, 140, 151, 153, 205, 214, 247, 257, 260, 270]}, "dispersion_cm-1": {"(ζ, 0, 0)": {"ζ = 0": [0, 0, 0, 23, 37, 40, 54, 56, 66, 103, 110, 117, 122, 128, 141, 146, 148, 155, 210, 229, 244, 259, 272, 273], "ζ = 1/8*": [11, 14, 26, 28, 47, 47, 54, 60, 72, 102, 110, 115, 121, 127, 139, 144, 149, 155, 211, 225, 247, 257, 269, 274], "ζ = 1/4*": [23, 28, 31, 47, 53, 56, 59, 74, 83, 101, 110, 112, 120, 127, 135, 141, 151, 154, 212, 217, 252, 253, 264, 272], "ζ = 3/8*": [33, 36, 39, 50, 53, 61, 65, 86, 90, 105, 110, 112, 121, 126, 131, 139, 152, 152, 208, 213, 249, 256, 261, 270], "ζ = 1/2": [36, 42, 45, 45, 51, 64, 66, 88, 93, 108, 113, 113, 123, 123, 128, 140, 151, 153, 205, 214, 247, 257, 260, 270]}, "(0, ζ, 0)": {"ζ = 0": [0, 0, 0, 23, 37, 40, 56, 57, 65, 103, 112, 117, 126, 128, 141, 141, 146, 159, 210, 229, 239, 256, 269, 272], "ζ = 1/4*": [11, 14, 22, 25, 36, 41, 54, 62, 65, 101, 110, 117, 125, 126, 140, 141, 146, 159, 210, 229, 239, 256, 266, 274], "ζ = 1/2*": [19, 26, 29, 36, 37, 44, 54, 65, 67, 97, 108, 116, 121, 125, 140, 140, 147, 158, 209, 231, 239, 255, 261, 276], "ζ = 3/4*": [24, 27, 34, 39, 43, 45, 53, 65, 69, 97, 107, 113, 119, 123, 140, 140, 149, 156, 209, 235, 239, 254, 255, 280], "ζ = 1": [21, 25, 38, 42, 45, 45, 51, 65, 70, 99, 107, 110, 120, 120, 140, 140, 151, 154, 208, 237, 239, 253, 254, 283]}, "(0, 0, ζ)": {"ζ = 0": [0, 0, 0, 23, 37, 40, 54, 56, 65, 103, 110, 117, 122, 129, 141, 141, 148, 149, 210, 239, 244, 256, 259, 278], "ζ = 1/4*": [9, 10, 16, 26, 38, 40, 54, 57, 65, 103, 109, 117, 122, 127, 141, 141, 148, 150, 210, 239, 243, 256, 258, 279], "ζ = 1/2*": [15, 18, 28, 34, 41, 41, 54, 61, 65, 102, 108, 115, 121, 123, 140, 140, 149, 152, 209, 239, 240, 255, 256, 281], "ζ = 3/4*": [20, 23, 36, 41, 42, 43, 52, 65, 67, 100, 107, 112, 120, 120, 140, 140, 151, 154, 209, 238, 239, 254, 254, 282], "ζ = 1": [21, 25, 38, 42, 45, 45, 51, 65, 70, 99, 107, 110, 120, 120, 140, 140, 151, 154, 208, 237, 239, 253, 254, 283]}}, "density_of_states": {"bin_width_cm-1": 20, "percent_of_modes": [1, 12, 12, 8, 5, 12, 11, 13, 0, 0, 7, 2, 8, 8, 0]}, "mean_frequency_cm-1": 128, "mean_frequency_by_element_cm-1": {"Mg": 224, "Cd": 94, "Te": 96}, "debye_temperature_of_the_mean_frequency_K": 245, "widest_gap_cm-1": 45, "branch_groups": [{"branches": 18, "range_cm-1": [0, 159], "kinetic_energy_percent": {"Te": 63, "Cd": 33}}, {"branches": 6, "range_cm-1": [204, 283], "kinetic_energy_percent": {"Mg": 87, "Te": 11}}], "zero_point_energy_meV_per_atom": 23.8, "vibrational_free_energy_meV_per_atom": {"50 K": 22, "100 K": 15, "200 K": -14, "298 K": -53, "600 K": -218, "1000 K": -496}, "vibrational_entropy_J_per_K_mol_atoms": {"50 K": 8.9, "100 K": 19.4, "200 K": 33.9, "298 K": 43.2, "600 K": 60.2, "1000 K": 72.9}, "isochoric_heat_capacity_J_per_K_mol_atoms": {"50 K": 11.5, "100 K": 18.4, "200 K": 22.8, "298 K": 23.9, "600 K": 24.7, "1000 K": 24.8}, "isochoric_specific_heat_at_298_K_J_per_g_K": 0.244, "mean_on_site_force_constant_N_per_m": {"Mg": 77, "Cd": 76, "Te": 91}, "rms_displacement_along_one_axis_at_298_K_Å": {"Mg": 0.154, "Cd": 0.162, "Te": 0.147}, "rms_displacement_along_one_axis_at_0_K_Å": {"Mg": 0.064, "Cd": 0.049, "Te": 0.045}, "rms_displacement_by_axis_at_298_K_Å": {"Mg": {"a": 0.143, "b": 0.164, "c": 0.153}, "Cd": {"a": 0.143, "b": 0.148, "c": 0.191}, "Te": {"a": 0.139, "b": 0.149, "c": 0.153}}}, "ground_state": {"method": "r²SCAN+rVV10", "program": "dft", "energy_above_hull_meV_per_atom": 71, "magnetic_order": "none"}, "notes_on_the_results": {"notes": ["For the interpolation, each force constant, apart from the dipoles' part, which is summed by Ewald's method, is shared among its pair's periodic images, with weights that fall as the seventh power of their distance, and the shares are then adjusted to meet Born and Huang's conditions of rotational invariance and zero stress. That leaves the modes at the superlattice's own wavevectors as they were calculated.", "The zone's boundary is listed only where a wave doubles the cell. The softest mode there has 65% of its kinetic energy on Te and 28% on Cd.", "The dispersion's lines are in the reciprocal axes of the conventional cell, and run from Γ up to the wave that doubles the primitive cell. A point with * is interpolated, which is least sure for the lowest branches, and can make a real mode imaginary, or an imaginary one real. At ζ = 0 the longitudinal modes have their shift for that direction. On a superlattice under 10 Å across, a low mode with * can be off by half or more, as one was in our test of HfVGe.", "The remaining notes are on the crystal's structure and ground state.", "Another structure of this formula, one from the Materials Project in space group R3m, lies 68 meV per atom below the crystal."]}, "run_times": {"this_property": ["r²SCAN+rVV10 single point (8 atoms, 96 k-points): 30 s on 4 vCPUs (AMD EPYC).", "r²SCAN+rVV10 single point, 66 runs: from 10 s (8 atoms, 96 k-points) to 32 s (16 atoms, 48 k-points) on 16 vCPUs (AMD EPYC), summing to 23 min.", "r²SCAN DFPT permittivity and Born charges with their ground state (8 atoms, 54 k-points, further k-points of its own for the field's response): 40 s on 16 vCPUs (AMD EPYC).", "phonopy, phonon spectrum and thermal properties from given force constants (8 atoms): 2 s on 4 vCPUs (AMD EPYC).", "phonopy, phonon spectrum and thermal properties from given force constants (8 atoms): 5 s on 1 vCPU (Intel Xeon).", "phonopy, phonon density of states from given force constants (8 atoms): 1 s on 1 vCPU (Intel Xeon).", "phonopy, phonon dispersion from given force constants (8 atoms): 1 s on 1 vCPU (Intel Xeon).", "Together these used 6.3 vCPU-hours."]}}